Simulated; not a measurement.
{"material": "amorphous Zr₆₃Si₂₉Ti₈ oxide", "family": "optical oxide films and glasses", "design": {"base": "Zr", "second": "Ti", "second_percent": 8, "third": "Si", "third_percent": 29, "fourth": null, "fourth_percent": 0}, "nominal_atomic_percent": {"O": 66.67, "Si": 9.67, "Ti": 2.67, "Zr": 21.0}, "method": "One cell of this glass, which learned potentials quenched from the melt and DFT then relaxed. One cell's values scatter about the glass's. Springs kept the hot anions from pairing. So fast a quench leaves more disorder than a real glass has, and the composition may really crystallise or unmix. VASP then calculated the cells in r²SCAN+rVV10 at one k-point, without spin. A cell counts as relaxed if no force is over 0.15 eV/Å. A learned potential proposes how the ions follow a strain or a field, and directions in which it slides are pinned. That can leave one cell's modulus a fifth too high. The moduli are Voigt's averages, an upper bound. Neighbours are counted within 1.32 times the cation's usual distance to its three nearest anions, and their means are over the cations. The mean bond length averages each kind of bond's median. The formation energy is from the elements' crystals and molecules, whose runs had their own cutoff and k-meshes, with no correction. The electrons' responses are plain r²SCAN's. The spectrum is of independent electrons on a finer mesh, with the empty bands raised by HSE06's shift. Tauc's line is fitted where α is 30,000 to 200,000 per cm, and no gap is given where it ends well below the cells' lowest transitions. The index is at 633 nm, from ε∞ in a finite field, with that spectrum's dispersion.", "check_against_measurements": {"summary": "Against measurements on dense films and bulk glasses of oxides and oxynitrides, this method's mean error, and its root-mean-square error in a change, were: density 1% low and 5% (45 cases); Young's modulus 18% low and 21% (29 cases); index 1% high and 3% (34 cases); dielectric constant κ 3% low and 37% (76 cases); Tauc gap 13% low and 23% (31 cases, and 1 with no value). Over amorphous materials of all sorts, they were 1% high and 2% for 50 bond lengths, and 1% high and 13% for 53 coordination numbers. No formation energy or thermal conductivity was compared.", "properties": {"density": {"bar": "met", "least_change_taken_as_resolved": "12%"}, "Young's modulus": {"bar": "missed, with an error in a change of 21% (23% among films), against a bar of 11% and 64% for predicting no change", "least_change_taken_as_resolved": "26%"}, "refractive index": {"bar": "missed, with an error in a change of 4.1% among films, against a bar of 3.5% and 19% for predicting no change", "least_change_taken_as_resolved": "7%"}, "dielectric constant κ": {"bar": "missed, with an error in a change of 37% (45% among films), against a bar of 15% and 90% for predicting no change", "least_change_taken_as_resolved": "57%"}, "Tauc gap": {"bar": "missed, with an error in a change of 23%, against a bar of 9% and 39% for predicting no change", "least_change_taken_as_resolved": "26%"}, "mean bond length": {"bar": "missed, with an error in a change of 2.7% among films, against a bar of 2% and 22% for predicting no change", "least_change_taken_as_resolved": "4%"}, "mean coordination number": {"bar": "missed, with an error in a change of 13% (15% among films), against a bar of 10% and 69% for predicting no change", "least_change_taken_as_resolved": "17%"}}}, "known_limit": "In the comparison with measurements, five of nine films with much La or Zr had a calculated κ of 1.6 to 1.8 times the measured one, though two of LaLuO₃ had a third too little. So a rise in κ that comes from adding either may not be real.", "atoms_in_the_cell": {"O": 68, "Si": 10, "Ti": 3, "Zr": 21}, "density_g_per_cm3": 4.265, "youngs_modulus_gpa": 92.853, "mean_coordination": 5.412, "mean_bond_length_angstrom": 1.995, "formation_energy_ev_per_atom": -3.38, "static_dielectric_constant": 15.72, "refractive_index": 1.972, "tauc_gap_ev": 4.805, "bulk_modulus_gpa": 63.649, "shear_modulus_gpa": 36.938, "electronic_dielectric_constant": 3.769, "hse06_gap_between_levels_at_gamma_ev": 4.701, "failures": [], "structure_from_the_learned_potential": {"cubic_cell_side_angstrom": 11.08, "positions_angstrom": {"O": [[6.135, 3.06, 0.194], [3.103, 5.936, 1.154], [5.125, 4.286, 2.502], [6.721, 8.253, 5.332], [0.111, 11.04, 6.463], [2.939, 3.354, 0.514], [6.524, 4.899, 8.707], [10.406, 1.006, 8.648], [3.6, 9.55, 1.931], [4.876, 1.202, 9.317], [2.007, 7.756, 8.389], [8.616, 0.83, 6.784], [3.559, 7.609, 5.58], [9.814, 7.372, 3.326], [0.245, 9.025, 9.951], [5.864, 4.906, 5.794], [8.017, 10.346, 4.508], [10.448, 10.297, 3.346], [1.785, 4.672, 9.472], [3.232, 8.494, 10.572], [7.234, 5.893, 3.939], [9.393, 9.689, 7.999], [8.338, 5.431, 1.334], [9.634, 10.793, 10.642], [1.836, 2.542, 5.454], [5.393, 10.194, 4.658], [4.242, 6.498, 9.071], [6.859, 8.658, 2.759], [0.564, 8.377, 1.695], [3.487, 0.245, 6.126], [5.485, 0.608, 1.975], [9.046, 2.291, 0.554], [8.479, 3.105, 9.096], [8.353, 6.539, 9.606], [0.666, 6.159, 5.563], [5.843, 6.982, 7.21], [5.844, 6.282, 0.233], [1.702, 7.136, 3.393], [8.515, 0.178, 2.107], [5.418, 2.759, 7.321], [7.636, 3.031, 2.674], [0.093, 5.72, 1.852], [6.983, 2.05, 5.092], [9.438, 1.459, 4.36], [5.96, 10.691, 7.181], [4.516, 2.724, 4.74], [8.653, 6.069, 6.483], [7.126, 8.793, 9.404], [2.214, 0.281, 8.709], [1.256, 6.841, 10.824], [3.322, 0.718, 0.455], [10.557, 6.949, 8.816], [0.459, 3.255, 1.599], [2.143, 2.709, 7.971], [9.868, 4.383, 3.782], [1.149, 1.914, 10.481], [0.774, 10.994, 0.98], [5.3, 10.091, 11.059], [2.818, 4.681, 4.239], [9.021, 3.355, 6.193], [2.76, 5.054, 7.008], [8.988, 8.325, 0.688], [4.4, 3.815, 9.48], [10.385, 4.577, 10.654], [4.405, 9.027, 8.345], [0.033, 4.435, 7.548], [7.316, 0.926, 9.977], [2.663, 2.131, 3.093]], "Si": [[2.932, 3.055, 4.377], [3.459, 7.919, 9.096], [1.631, 4.281, 7.926], [4.405, 10.746, 1.156], [9.877, 0.009, 7.392], [8.534, 1.964, 5.62], [0.2, 7.097, 2.685], [0.812, 7.563, 9.468], [6.736, 9.427, 4.151], [9.123, 0.053, 3.635]], "Ti": [[2.322, 6.279, 4.993], [7.035, 6.404, 5.766], [9.049, 1.52, 10.019]], "Zr": [[4.697, 4.662, 0.631], [6.314, 2.821, 9.229], [5.296, 1.148, 6.019], [1.713, 1.712, 1.463], [4.921, 8.853, 6.293], [9.609, 4.015, 1.841], [5.871, 10.475, 9.24], [7.087, 1.65, 1.382], [0.696, 0.018, 9.964], [3.123, 2.155, 9.779], [1.808, 1.007, 6.759], [8.102, 7.097, 2.271], [6.253, 3.889, 3.993], [9.523, 4.968, 9.02], [4.784, 4.938, 7.562], [10.116, 4.959, 5.605], [2.584, 7.917, 1.266], [10.176, 9.889, 1.388], [9.166, 8.494, 9.626], [6.361, 6.83, 9.505], [1.339, 4.813, 0.359]]}}, "structure_relaxed_by_dft": {"cubic_cell_side_angstrom": 11.01, "positions_angstrom": {"O": [[6.158, 3.072, 0.245], [3.108, 5.924, 1.111], [5.043, 4.271, 2.445], [6.348, 8.331, 5.352], [0.066, 10.938, 6.335], [2.967, 3.298, 0.554], [6.584, 4.813, 8.824], [10.431, 0.895, 8.601], [3.572, 9.433, 1.927], [4.875, 1.192, 9.323], [2.074, 7.581, 8.234], [8.568, 0.917, 6.823], [3.438, 7.677, 5.501], [9.579, 7.381, 3.097], [0.276, 8.894, 9.709], [5.814, 4.916, 5.734], [8.059, 10.234, 4.635], [10.456, 10.248, 3.399], [1.871, 4.464, 9.427], [3.013, 8.596, 10.43], [7.041, 5.95, 3.823], [9.263, 9.6, 7.867], [8.365, 5.332, 1.295], [9.631, 10.636, 10.579], [1.821, 2.461, 5.416], [5.432, 10.447, 4.551], [4.272, 6.494, 9.263], [6.81, 8.714, 2.789], [0.478, 8.275, 1.547], [3.459, 0.042, 6.038], [5.45, 0.564, 1.863], [9.056, 2.201, 0.6], [8.481, 2.97, 9.053], [8.376, 6.486, 9.601], [0.673, 6.248, 5.635], [5.878, 6.761, 7.333], [6.016, 6.373, 0.44], [1.545, 7.129, 3.343], [8.466, 0.167, 2.226], [5.449, 2.785, 7.317], [7.611, 3.01, 2.677], [0.082, 5.63, 1.812], [6.973, 2.136, 5.091], [9.417, 1.501, 4.419], [5.878, 10.753, 7.134], [4.466, 2.795, 4.754], [8.528, 6.202, 6.316], [7.113, 8.731, 9.289], [2.241, 0.207, 8.615], [1.242, 6.705, 10.653], [3.258, 0.606, 0.393], [10.502, 6.815, 8.618], [0.484, 3.176, 1.637], [2.174, 2.603, 7.874], [9.829, 4.413, 3.836], [1.139, 1.848, 10.434], [0.755, 10.846, 1.032], [5.251, 9.878, 10.945], [2.685, 4.672, 4.187], [8.941, 3.461, 6.265], [2.829, 4.984, 6.989], [8.821, 8.307, 0.612], [4.425, 3.797, 9.464], [10.365, 4.455, 10.544], [4.385, 8.968, 8.23], [0.085, 4.378, 7.495], [7.305, 0.861, 10.038], [2.708, 2.069, 3.089]], "Si": [[2.883, 3.059, 4.344], [3.453, 7.89, 9.048], [1.68, 4.188, 7.854], [4.373, 10.596, 1.093], [9.806, 10.999, 7.332], [8.512, 2.058, 5.662], [0.06, 7.042, 2.582], [0.834, 7.411, 9.272], [6.696, 9.47, 4.185], [9.131, 0.054, 3.744]], "Ti": [[2.254, 6.323, 4.913], [6.862, 6.496, 5.713], [9.074, 1.436, 9.997]], "Zr": [[4.708, 4.698, 0.575], [6.335, 2.76, 9.24], [5.311, 1.273, 5.932], [1.724, 1.629, 1.486], [4.532, 9.212, 6.121], [9.572, 3.942, 1.902], [5.864, 10.395, 9.161], [7.076, 1.601, 1.377], [0.798, 10.916, 9.95], [3.104, 2.163, 9.726], [1.775, 0.905, 6.695], [7.766, 7.039, 2.007], [6.233, 3.977, 3.914], [9.448, 4.858, 8.957], [4.839, 4.902, 7.565], [10.042, 5.061, 5.621], [2.502, 7.863, 1.209], [10.042, 9.791, 1.462], [9.163, 8.43, 9.519], [6.404, 6.803, 9.486], [1.338, 4.71, 0.356]]}}, "run_times": ["melt and quench on the learned potential PET-MAD-S 1.6 (with VASP's single points, to correct its pressure), 6 runs (99 to 102 atoms): 7,340 to 8,301 s each on 4 vCPUs (AMD EPYC).", "r²SCAN+rVV10 relaxation in VASP, 6 runs (99 to 102 atoms): 420 to 1,810 s each on 16 vCPUs (AMD EPYC, Intel Xeon).", "r²SCAN response to a field in VASP, 4 runs (99 to 102 atoms): 1,291 to 2,458 s each on 16 vCPUs (AMD EPYC, Intel Xeon).", "r²SCAN+rVV10 force constants in VASP, 4 runs (99 to 102 atoms): 514 to 692 s each on 16 vCPUs (AMD EPYC, Intel Xeon).", "r²SCAN+rVV10 elastic constants in VASP, 6 runs (99 to 102 atoms): 1,126 to 1,394 s each on 16 vCPUs (AMD EPYC, Intel Xeon).", "HSE06 levels in VASP, 4 runs (99 to 102 atoms): 257 to 290 s each on 16 vCPUs (AMD EPYC).", "r²SCAN optical spectrum in VASP, 4 runs (99 to 102 atoms): 538 to 1,188 s each on 16 vCPUs (AMD EPYC, Intel Xeon)."]}